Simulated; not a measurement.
{"formula": "Cs2AgInCl6", "space_group": "Fm-3m", "property": "the band gap in the modified Becke–Johnson potential, a semilocal stand-in for a hybrid", "method": {"name": "the mBJ potential, starting from the crystal as relaxed in r²SCAN+rVV10", "program": "VASP 6.6.1", "run_in": "mBJ", "in_general": "Tran and Blaha's potential (2009) is made for gaps. It is self-consistent on the ground state's structure and magnetic order, without spin–orbit coupling. In our tests against measured gaps, it erred by 0.2 eV without bias for 29 common s–p semiconductors, where r²SCAN was 0.55 too low. mBJ averaged 0.7 too low for wide-gap insulators, 0.4 for empty d shells and 1.3 for copper(I). Open d shells can be far off. VASP gives the potential and its levels, and our own scripts find the band edges.", "caveats": ["The authors of mBJ fitted its two parameters to the measured band gaps of 23 solids, and this crystal may have been among them."]}, "values": {"band_gap_in_mBJ_in_eV": 2.45, "excess_of_the_least_direct_gap_over_the_band_gap_in_mBJ_in_eV": 0}, "structure": {"cell": {"a": 10.423}, "sites": [["Cs", "8c", 0.25, 0.25, 0.25], ["Ag", "4a", 0, 0, 0], ["In", "4b", 0.5, 0.5, 0.5], ["Cl", "24e", 0.2576, 0, 0]], "relaxed_in": "r²SCAN+rVV10", "starting_structure": "a measured one from the Crystallography Open Database"}, "notes_on_the_results": {"notes": ["Band gap in mBJ, by VASP, on the structure that r²SCAN+rVV10 gave: 2.45 eV, direct, at Γ.", "The potential's strength c, which follows from the cell's mean of |∇ρ|/ρ, is 1.35. Becke and Johnson's own potential has c = 1.", "Band gap in r²SCAN+rVV10 itself, by our DFT code in the ground state: 1.54 eV, direct, at Γ."]}, "run_times": {"this_calculation": ["VASP, mBJ ground state and band-edge search (10 atoms, 3×3×3 k-mesh): 2.9 min on 16 vCPUs (AMD EPYC)."]}}